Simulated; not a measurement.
{"material": "ScRe₂ on Ge(111)", "family": "metallic compounds on silicon and germanium", "design": {"semiconductor": "Ge", "face": "(111)", "contact": "ScRe2"}, "name": "ScRe₂ on Ge(111)", "semiconductor": "Ge", "semiconductor_face": "(111)", "contact": "ScRe2", "contact_structure": "relaxed from COD 1522214", "contact_space_group": "P6_3/mmc", "spin": "none, so any magnetic order is left out", "terminating_element": null, "segregated_element": null, "method": "Periodic cells of alternating semiconductor and contact, each with two interfaces and its own orientation of the contact, which takes the strain. The learned potential PET-MAD chose each cell's endings and arrangement. Our DFT code then relaxed all but the semiconductor's middle in r²SCAN (PAW, 480 eV). A barrier joins r²SCAN's Fermi level to the bulk's HSE06 band edges through the electrostatic potential in that middle, with spin–orbit coupling in the valence edge. It and the interface energy are means of the cell's two interfaces. The interface energy is against the bulk semiconductor and the strained contact, whose strain energy is the learned potential's, at the chemical potentials given, which are in the middle of any range that is left free, and against the pure element for any added atoms. That with no reservoir has each cell at the potentials that favour it least, of those that the two crystals allow. A relaxation has settled once its forces are under 0.12 eV/Å and the next step promises under 0.03 eV, or once they are under 0.35 eV/Å and two steps have gained under 0.03 eV.", "check_against_measurements": {"summary": "This method failed its comparison with measurements on such contacts. Against published barriers of 12 compound contacts on Si and Ge, half of them sputtered nitrides and most with one reading, it was 0.30 eV off (root mean square). The difference between two contacts was 0.36 eV off, which is worse than the 0.26 eV of predicting none, and had the right sign in only 7 of 18 pairs that differ by 0.2 eV or more. Three of the nitrides, including the worst miss, had an amorphous layer at the interface, which the calculation lacks, but it fails without them too. SiGe and interface energies are unchecked. So these values are this method's, and aren't known to be a real contact's.", "properties": {}}, "known_limit": "In the comparison with measurements, six of the seven contacts on Ge whose electron barriers were calculated under 0.35 eV measure 0.49 to 0.60 eV. So a low calculated electron barrier on Ge, or a high one for holes, is probably not a real contact's.", "notes": ["every interface is clean and at 0 K; the search lets the outer 3 to 4 Å of each crystal mix, which for a reactive metal can take up most or all of the contact, as that may be only 11 Å thick", "the search is short and can miss the lowest arrangement, and the barriers have no image lowering or band bending", "the k-mesh is shifted to leave out the zone's centre, so states at a band's very edge aren't sampled; a negative barrier means that the Fermi level lies in the band, and its size is rough", "VASP supplied the band edges' small steps from the k-mesh to the true extrema, and the spin–orbit shift"], "caution": "Some of these results are doubtful; see the notes after them.", "electron_barrier_eV": 0.5, "hole_barrier_eV": 0.15, "hse06_band_gap_eV": 0.65, "interface_energy_J_per_m2": 0.27, "interface_energy_with_no_reservoir_J_per_m2": 0.73, "values_are": "means over the cells", "cells_without_a_result": 0, "barrier_standard_error_eV": 0.18, "barrier_standard_error_is": "from the difference between a cell's two interfaces", "chemical_potentials_against_the_elements_eV": {"Ge": 0.0, "Sc": -0.59, "Re": -0.3}, "cells": [{"contact_face": "(0001)", "contact_strains_percent": [0.9, 0.9], "area_angstrom2": 97.6, "formula": "Ge109Re51Sc35", "electron_barrier_eV": 0.5, "hole_barrier_eV": 0.15, "interface_energy_J_per_m2": 0.27, "rough_electron_barriers_at_the_semiconductors_upper_and_lower_faces_from_the_field_in_its_middle_eV": [0.32, 0.69], "depth_of_the_deepest_atom_whose_bonding_differs_from_the_bulks_angstrom": 4.1, "k_mesh": [4, 4, 1], "largest_force_eV_per_angstrom": 0.085, "relaxation_settled": true, "thickest_mixed_layer_angstrom": 2.9, "contact_atoms": 86, "contact_atoms_over_3.6_angstrom_from_the_semiconductors": 57, "structure_from_the_learned_potential": {"lattice_angstrom": [[-2.007, 10.427, 0.0], [-8.027, -6.951, 0.0], [0.018, -2.715, 40.243]], "species": ["Re", "Re", "Re", "Re", "Re", "Re", "Re", "Re", "Re", "Re", "Re", "Re", "Sc", "Sc", "Sc", "Sc", "Re", "Re", "Re", "Re", "Sc", "Sc", "Sc", "Sc", "Ge", "Ge", "Ge", "Ge", "Ge", "Ge", "Ge", "Ge", "Ge", "Sc", "Sc", "Ge", "Ge", "Ge", "Ge", "Ge", "Ge", "Ge", "Ge", "Ge", "Ge", "Ge", "Ge", "Ge", "Ge", "Ge", "Ge", "Ge", "Ge", "Ge", "Ge", "Ge", "Ge", "Ge", "Ge", "Ge", "Ge", "Ge", "Ge", "Ge", "Ge", "Ge", "Ge", "Ge", "Ge", "Ge", "Ge", "Ge", "Ge", "Ge", "Ge", "Ge", "Ge", "Ge", "Ge", "Ge", "Ge", "Ge", "Ge", "Ge", "Ge", "Ge", "Ge", "Ge", "Ge", "Ge", "Ge", "Ge", "Ge", "Ge", "Ge", "Ge", "Ge", "Ge", "Ge", "Ge", "Ge", "Ge", "Ge", "Ge", "Ge", "Ge", "Ge", "Ge", "Ge", "Ge", "Ge", "Ge", "Ge", "Ge", "Ge", "Ge", "Ge", "Ge", "Ge", "Ge", "Ge", "Ge", "Ge", "Ge", "Sc", "Ge", "Ge", "Ge", "Ge", "Ge", "Ge", "Ge", "Ge", "Ge", "Ge", "Sc", "Sc", "Sc", "Sc", "Re", "Re", "Re", "Ge", "Sc", "Sc", "Sc", "Sc", "Re", "Re", "Re", "Re", "Re", "Re", "Re", "Re", "Re", "Re", "Re", "Re", "Sc", "Sc", "Sc", "Sc", "Re", "Re", "Re", "Re", "Sc", "Sc", "Sc", "Sc", "Re", "Re", "Re", "Re", "Re", "Re", "Re", "Re", "Re", "Re", "Re", "Re", "Sc", "Sc", "Sc", "Sc", "Re", "Re", "Re", "Re", "Sc", "Sc", "Sc", "Sc"], "cartesian_positions_angstrom": [[-4.538, 2.327, -16.242], [-7.395, 5.883, -16.259], [-4.05, -0.124, -16.229], [-5.471, 7.542, -16.253], [-4.984, 5.033, -16.239], [-3.416, 9.34, -16.24], [-2.332, 4.156, -16.197], [-9.559, 4.052, -16.233], [-7.993, -3.631, -16.222], [-6.504, 0.7, -16.193], [-9.032, 1.526, -16.183], [-8.451, -1.087, -16.164], [-5.924, -1.895, -14.71], [-7.099, 3.301, -14.709], [-1.998, 1.548, -14.682], [-2.878, 6.72, -14.612], [-4.016, 3.847, -14.231], [-3.028, -1.386, -14.238], [-7.003, -4.813, -14.235], [-8.013, 0.414, -13.846], [-5.98, 6.179, -13.626], [-10.077, 2.735, -13.587], [-5.053, 0.973, -13.536], [-8.922, -2.466, -13.522], [-6.299, -3.336, -12.35], [-5.564, 3.604, -12.312], [-2.553, 0.091, -12.261], [-4.024, 7.907, -12.254], [-7.696, 2.221, -12.101], [-8.375, -5.051, -12.094], [-3.223, 5.038, -12.08], [-6.758, -0.831, -12.038], [-9.56, 0.101, -11.746], [-4.486, -1.851, -10.993], [-7.545, 4.81, -10.846], [-1.983, 10.088, -10.903], [-4.109, 1.416, -10.856], [-2.203, 3.091, -10.839], [-4.931, 6.173, -10.659], [-7.986, -0.031, -9.047], [-5.989, -3.463, -8.819], [-5.976, 3.468, -8.855], [-4.064, 0.102, -8.636], [-4.004, 6.893, -8.484], [-9.983, 3.415, -8.481], [-1.905, 3.497, -8.462], [-7.916, -2.233, -7.839], [-6.123, 1.188, -7.828], [-4.027, -2.322, -7.794], [-7.918, 4.662, -7.784], [-1.876, 7.994, -7.817], [-4.029, 4.551, -7.739], [-1.994, 1.145, -7.76], [-8.027, -2.317, -5.325], [-2.007, 8.11, -5.325], [-6.02, 1.158, -5.325], [-8.027, 4.634, -5.325], [-2.007, 1.158, -5.325], [-4.013, 4.634, -5.325], [-4.013, -2.317, -5.325], [-6.02, -1.158, -4.506], [-8.027, 2.317, -4.506], [-4.013, 2.317, -4.506], [-6.02, 5.793, -4.506], [-8.027, -4.634, -4.506], [-2.007, 5.793, -4.506], [-2.007, -1.158, -4.506], [-6.02, -1.158, -2.048], [-8.027, 2.317, -2.048], [-4.013, 2.317, -2.048], [-6.02, 5.793, -2.048], [-8.027, -4.634, -2.048], [-2.007, 5.793, -2.048], [-2.007, -1.158, -2.048], [-4.013, 0.0, -1.229], [-6.02, 3.476, -1.229], [-2.007, 3.476, -1.229], [-4.013, 6.951, -1.229], [-6.02, -3.476, -1.229], [-8.027, 0.0, -1.229], [-2.007, 10.427, -1.229], [-4.013, 0.0, 1.229], [-6.02, 3.476, 1.229], [-2.007, 3.476, 1.229], [-4.013, 6.951, 1.229], [-6.02, -3.476, 1.229], [-8.027, 0.0, 1.229], [0.0, 0.0, 1.229], [-2.007, 1.158, 2.048], [-4.013, 4.634, 2.048], [-8.027, -2.317, 2.048], [-2.007, 8.11, 2.048], [-4.013, -2.317, 2.048], [-6.02, 1.158, 2.048], [-8.027, 4.634, 2.048], [-2.007, 1.158, 4.506], [-4.013, 4.634, 4.506], [-8.027, -2.317, 4.506], [-2.007, 8.11, 4.506], [-4.013, -2.317, 4.506], [-6.02, 1.158, 4.506], [-8.027, 4.634, 4.506], [-8.027, -4.634, 5.325], [-2.007, 5.793, 5.325], [-6.02, -1.158, 5.325], [-8.027, 2.317, 5.325], [-2.007, -1.158, 5.325], [-4.013, 2.317, 5.325], [-6.02, 5.793, 5.325], [-2.076, -1.156, 7.732], [-6.059, 5.926, 7.768], [-8.087, 2.243, 7.8], [-3.882, 2.334, 7.777], [-8.044, -4.666, 7.82], [-2.021, 5.899, 7.824], [-5.989, -1.113, 7.845], [-6.012, 3.49, 8.175], [-2.089, 10.328, 8.641], [-1.913, 3.616, 8.671], [-6.153, -3.416, 8.744], [-3.941, 0.047, 8.775], [-7.999, -0.045, 8.785], [-4.063, 7.053, 8.809], [-5.61, 3.092, 10.46], [-6.361, 5.765, 10.578], [-2.42, 9.693, 11.074], [-1.59, 4.212, 11.119], [-3.024, -0.032, 11.224], [-7.754, -0.385, 11.288], [-4.63, 7.819, 11.291], [-6.693, -3.589, 11.413], [-8.462, 4.305, 11.425], [-3.934, 5.117, 11.473], [-3.407, 2.54, 11.542], [-5.748, 0.931, 11.584], [-5.015, -1.754, 12.762], [-0.929, 1.737, 12.762], [-2.055, 7.033, 12.766], [-5.944, 3.487, 13.069], [-8.028, -2.273, 13.036], [-4.96, 6.383, 13.365], [-4.01, 1.018, 13.432], [-8.816, 2.834, 13.48], [-1.959, -1.138, 13.858], [-5.916, -4.642, 13.927], [-2.928, 4.015, 13.929], [-7.082, 0.568, 13.982], [-8.467, -3.789, 15.384], [-6.489, -2.028, 15.395], [-9.023, -1.17, 15.399], [-4.033, -2.834, 15.435], [-3.427, 6.66, 15.439], [-2.347, 1.435, 15.448], [-4.52, -0.382, 15.458], [-8.008, -6.333, 15.466], [-9.569, 1.358, 15.483], [-5.466, 4.863, 15.508], [-4.989, 2.313, 15.53], [-7.416, 3.193, 15.616], [-5.966, -4.637, 17.078], [-7.007, 0.548, 17.101], [-1.963, -1.171, 17.07], [-2.947, 4.01, 17.079], [-7.979, -2.344, 17.668], [-8.99, 2.871, 17.626], [-3.975, 1.105, 17.577], [-4.948, 6.352, 17.583], [-4.961, -1.768, 18.095], [-5.949, 3.449, 18.147], [-0.971, 1.713, 18.099], [-1.974, 6.918, 18.107], [-6.926, -3.558, 19.732], [-7.949, 1.664, 19.746], [-2.929, -0.068, 19.739], [-3.922, 5.147, 19.74], [-6.516, 6.05, 19.737], [-5.517, 0.824, 19.746], [-2.533, 9.52, 19.734], [-1.537, 4.295, 19.733], [-8.468, 4.372, 19.747], [-7.459, -0.833, 19.736], [-4.45, 7.842, 19.737], [-3.441, 2.608, 19.752], [-4.961, -1.764, 21.372], [-5.967, 3.446, 21.358], [-0.964, 1.707, 21.378], [-1.97, 6.93, 21.371], [-7.974, -2.342, 21.784], [-8.999, 2.895, 21.878], [-3.986, 1.131, 21.922], [-4.949, 6.332, 21.894], [-5.95, -4.64, 22.384], [-7.016, 0.556, 22.386], [-1.965, -1.184, 22.393], [-2.912, 4.009, 22.398]]}, "structure_relaxed_in_r2scan": {"lattice_angstrom": [[-2.007, 10.427, 0.0], [-8.027, -6.951, 0.0], [0.088, -2.672, 40.203]], "species": ["Re", "Re", "Re", "Re", "Re", "Re", "Re", "Re", "Re", "Re", "Re", "Re", "Sc", "Sc", "Sc", "Sc", "Re", "Re", "Re", "Re", "Sc", "Sc", "Sc", "Sc", "Ge", "Ge", "Ge", "Ge", "Ge", "Ge", "Ge", "Ge", "Ge", "Sc", "Sc", "Ge", "Ge", "Ge", "Ge", "Ge", "Ge", "Ge", "Ge", "Ge", "Ge", "Ge", "Ge", "Ge", "Ge", "Ge", "Ge", "Ge", "Ge", "Ge", "Ge", "Ge", "Ge", "Ge", "Ge", "Ge", "Ge", "Ge", "Ge", "Ge", "Ge", "Ge", "Ge", "Ge", "Ge", "Ge", "Ge", "Ge", "Ge", "Ge", "Ge", "Ge", "Ge", "Ge", "Ge", "Ge", "Ge", "Ge", "Ge", "Ge", "Ge", "Ge", "Ge", "Ge", "Ge", "Ge", "Ge", "Ge", "Ge", "Ge", "Ge", "Ge", "Ge", "Ge", "Ge", "Ge", "Ge", "Ge", "Ge", "Ge", "Ge", "Ge", "Ge", "Ge", "Ge", "Ge", "Ge", "Ge", "Ge", "Ge", "Ge", "Ge", "Ge", "Ge", "Ge", "Ge", "Ge", "Ge", "Ge", "Ge", "Sc", "Ge", "Ge", "Ge", "Ge", "Ge", "Ge", "Ge", "Ge", "Ge", "Ge", "Sc", "Sc", "Sc", "Sc", "Re", "Re", "Re", "Ge", "Sc", "Sc", "Sc", "Sc", "Re", "Re", "Re", "Re", "Re", "Re", "Re", "Re", "Re", "Re", "Re", "Re", "Sc", "Sc", "Sc", "Sc", "Re", "Re", "Re", "Re", "Sc", "Sc", "Sc", "Sc", "Re", "Re", "Re", "Re", "Re", "Re", "Re", "Re", "Re", "Re", "Re", "Re", "Sc", "Sc", "Sc", "Sc", "Re", "Re", "Re", "Re", "Sc", "Sc", "Sc", "Sc"], "cartesian_positions_angstrom": [[-4.564, 2.292, -16.28], [-7.489, 5.824, -16.291], [-4.08, -0.195, -16.285], [-5.553, 7.496, -16.299], [-5.068, 4.984, -16.281], [-3.489, 9.308, -16.271], [-2.44, 4.095, -16.262], [-9.574, 4.012, -16.274], [-8.058, -3.681, -16.254], [-6.527, 0.628, -16.224], [-9.072, 1.49, -16.216], [-8.539, -1.146, -16.206], [-6.006, -1.928, -14.748], [-7.088, 3.237, -14.78], [-2.025, 1.515, -14.751], [-2.984, 6.68, -14.689], [-4.055, 3.836, -14.235], [-3.078, -1.413, -14.259], [-7.039, -4.844, -14.208], [-8.039, 0.397, -13.935], [-6.032, 6.154, -13.672], [-10.094, 2.682, -13.665], [-5.07, 0.956, -13.59], [-8.963, -2.495, -13.588], [-6.327, -3.357, -12.325], [-5.623, 3.603, -12.336], [-2.582, 0.016, -12.254], [-4.085, 7.874, -12.258], [-7.735, 2.215, -12.141], [-8.41, -5.153, -12.086], [-3.238, 4.946, -12.062], [-6.785, -0.838, -12.052], [-9.559, 0.024, -11.805], [-4.488, -1.897, -10.93], [-7.56, 4.789, -10.805], [-2.02, 9.968, -10.915], [-4.133, 1.334, -10.86], [-2.195, 3.026, -10.821], [-4.947, 6.076, -10.663], [-8.001, -0.042, -9.016], [-5.994, -3.478, -8.791], [-5.98, 3.492, -8.802], [-4.061, 0.101, -8.612], [-4.019, 6.905, -8.5], [-9.997, 3.411, -8.488], [-1.917, 3.496, -8.453], [-7.916, -2.254, -7.833], [-6.124, 1.191, -7.831], [-4.038, -2.327, -7.785], [-7.935, 4.655, -7.776], [-1.896, 7.994, -7.822], [-4.031, 4.568, -7.734], [-1.996, 1.146, -7.757], [-8.027, -2.317, -5.325], [-2.007, 8.11, -5.325], [-6.02, 1.158, -5.325], [-8.027, 4.634, -5.325], [-2.007, 1.158, -5.325], [-4.013, 4.634, -5.325], [-4.013, -2.317, -5.325], [-6.02, -1.158, -4.506], [-8.027, 2.317, -4.506], [-4.013, 2.317, -4.506], [-6.02, 5.793, -4.506], [-8.027, -4.634, -4.506], [-2.007, 5.793, -4.506], [-2.007, -1.158, -4.506], [-6.02, -1.158, -2.048], [-8.027, 2.317, -2.048], [-4.013, 2.317, -2.048], [-6.02, 5.793, -2.048], [-8.027, -4.634, -2.048], [-2.007, 5.793, -2.048], [-2.007, -1.158, -2.048], [-4.013, 0.0, -1.229], [-6.02, 3.476, -1.229], [-2.007, 3.476, -1.229], [-4.013, 6.951, -1.229], [-6.02, -3.476, -1.229], [-8.027, 0.0, -1.229], [-2.007, 10.427, -1.229], [-4.013, 0.0, 1.229], [-6.02, 3.476, 1.229], [-2.007, 3.476, 1.229], [-4.013, 6.951, 1.229], [-6.02, -3.476, 1.229], [-8.027, 0.0, 1.229], [0.0, 0.0, 1.229], [-2.007, 1.158, 2.048], [-4.013, 4.634, 2.048], [-8.027, -2.317, 2.048], [-2.007, 8.11, 2.048], [-4.013, -2.317, 2.048], [-6.02, 1.158, 2.048], [-8.027, 4.634, 2.048], [-2.007, 1.158, 4.506], [-4.013, 4.634, 4.506], [-8.027, -2.317, 4.506], [-2.007, 8.11, 4.506], [-4.013, -2.317, 4.506], [-6.02, 1.158, 4.506], [-8.027, 4.634, 4.506], [-8.027, -4.634, 5.325], [-2.007, 5.793, 5.325], [-6.02, -1.158, 5.325], [-8.027, 2.317, 5.325], [-2.007, -1.158, 5.325], [-4.013, 2.317, 5.325], [-6.02, 5.793, 5.325], [-2.091, -1.191, 7.736], [-6.086, 5.944, 7.757], [-8.08, 2.249, 7.809], [-3.884, 2.353, 7.772], [-8.044, -4.698, 7.821], [-2.024, 5.883, 7.817], [-5.99, -1.114, 7.845], [-6.023, 3.52, 8.163], [-2.094, 10.297, 8.637], [-1.888, 3.606, 8.652], [-6.171, -3.418, 8.728], [-3.942, 0.056, 8.754], [-8.003, -0.05, 8.778], [-4.065, 7.006, 8.812], [-5.475, 3.044, 10.406], [-6.289, 5.715, 10.55], [-2.419, 9.657, 11.077], [-1.527, 4.209, 11.104], [-2.945, -0.041, 11.161], [-7.689, -0.423, 11.288], [-4.594, 7.851, 11.268], [-6.626, -3.588, 11.363], [-8.402, 4.294, 11.398], [-3.884, 5.122, 11.406], [-3.317, 2.522, 11.444], [-5.726, 0.912, 11.519], [-4.959, -1.726, 12.78], [-0.903, 1.743, 12.783], [-1.995, 6.997, 12.803], [-5.906, 3.478, 13.021], [-7.972, -2.29, 13.082], [-4.923, 6.395, 13.308], [-3.977, 1.05, 13.367], [-8.822, 2.9, 13.46], [-1.95, -1.133, 13.882], [-5.915, -4.633, 13.893], [-2.908, 4.021, 13.911], [-6.996, 0.546, 13.974], [-8.454, -3.831, 15.373], [-6.449, -2.055, 15.369], [-8.988, -1.177, 15.377], [-3.988, -2.883, 15.406], [-3.388, 6.647, 15.42], [-2.379, 1.425, 15.445], [-4.482, -0.391, 15.459], [-7.988, -6.339, 15.43], [-9.495, 1.363, 15.442], [-5.448, 4.872, 15.464], [-4.962, 2.312, 15.504], [-7.361, 3.175, 15.539], [-5.958, -4.65, 17.027], [-6.967, 0.533, 17.052], [-1.937, -1.189, 17.032], [-2.923, 4.031, 17.039], [-7.964, -2.345, 17.53], [-8.963, 2.868, 17.577], [-3.94, 1.123, 17.558], [-4.939, 6.349, 17.541], [-4.952, -1.771, 18.076], [-5.942, 3.451, 18.126], [-0.938, 1.718, 18.087], [-1.93, 6.917, 18.086], [-6.924, -3.533, 19.678], [-7.918, 1.675, 19.692], [-2.904, -0.059, 19.692], [-3.902, 5.152, 19.68], [-6.493, 6.059, 19.676], [-5.494, 0.83, 19.685], [-2.492, 9.52, 19.678], [-1.47, 4.309, 19.685], [-8.446, 4.377, 19.677], [-7.435, -0.858, 19.679], [-4.421, 7.835, 19.678], [-3.423, 2.629, 19.698], [-4.946, -1.768, 21.272], [-5.951, 3.447, 21.273], [-0.929, 1.713, 21.289], [-1.93, 6.912, 21.28], [-7.956, -2.357, 21.823], [-8.962, 2.865, 21.816], [-3.933, 1.13, 21.834], [-4.947, 6.337, 21.822], [-5.957, -4.662, 22.328], [-6.958, 0.527, 22.324], [-1.93, -1.197, 22.316], [-2.93, 4.019, 22.344]]}}], "notes_on_the_results": {"notes": ["at hole barriers under 0.02 eV the Fermi level is inside r²SCAN's own valence band, whose holes may hold the barrier up", "in its cell the two crystals have mixed, so the interface isn't abrupt: the barrier there is that of the mixed layer found, and not of the contact's own crystal and face, and the interface energy includes the heat of that reaction, as far as this thin cell and short search let it go", "the search could add or remove atoms at the chemical potentials given, as if from a reservoir, and the interface energy includes what that gained; had the two crystals been their only source, with pure elements left over, the same cells would give 0.73 J/m², or less if those elements reacted in turn"]}, "run_times": ["structure search with the learned potential PET-MAD (195 atoms): 1,364 s on 16 vCPUs (AMD EPYC).", "r²SCAN relaxation in our DFT code (195 atoms): 531 s on 60 vCPUs (Intel Xeon).", "r²SCAN single point in our DFT code (195 atoms): 1,424 s on 60 vCPUs (Intel Xeon)."]}